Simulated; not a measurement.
{"formula": "FrMgFeF6", "space_group": "Imma", "property": "magnetic ground state among collinear orders", "method": {"name": "r²SCAN+U (U = 2.5 eV on Fe)", "program": "dft", "known_error": "On oxides and halides with a U in our tests, it told rightly whether a magnet has a net moment or is an antiferromagnet in 158 of 184, missed measured ordered moments by 0.3 μB on average, and gave an order to 10 of 11 that really have none."}, "notes": ["The moments are spins alone, and a site's is that within a sphere whose radius is about 0.4 of its atom's shortest bond.", "A label such as F3 counts that element's sites, in the structure's order.", "The values with spin–orbit coupling rest on a further run, with no atom moved and the spins started along c. All the others leave it out.", "Nearly all the compounds of Fr from which the hull is built are copies of like elements' compounds, so a missing competing phase is likelier than usual.", "In our tests on five chlorides and bromides, the gap in r²SCAN with a U was up to 1.5 eV too narrow. We have tested no fluoride, whose gap may be several eV too narrow."], "caution": "Some of these results are doubtful; see the notes after them.", "values": {"magnetic_order": "antiferromagnetic", "kind_of_order_is_decided_in_this_method": true, "net_moment_μB_per_formula_unit": 0.0, "site_moments_μB": {"Fe": [4.08, -4.08], "F3": [0.09, -0.09]}, "with_spin_orbit": {"sizes_of_spin_moments_μB": {"Fe": 4.08}}, "without_it_on_the_same_k_points": {"sizes_of_spin_moments_μB": {"Fe": 4.08}}, "list_of_orders": [{"order": "the ground state's order (spins opposed in all of the Fe–Fe pairs at 3.70 Å, all at 6.35 Å and none at 7.30 Å)", "energy_meV_per_magnetic_atom": -31}, {"order": "spins opposed in all of the Fe–Fe pairs at 3.70 Å, half at 6.35 Å and all at 7.30 Å", "energy_meV_per_magnetic_atom": -31}, {"order": "spins opposed in all of the Fe–Fe pairs at 3.70 Å, none at 6.35 Å and none at 7.30 Å", "energy_meV_per_magnetic_atom": -31}, {"order": "spins opposed in half of the Fe–Fe pairs at 3.70 Å, half at 6.35 Å and all at 7.30 Å", "energy_meV_per_magnetic_atom": -15.9}, {"order": "parallel spins", "energy_meV_per_magnetic_atom": 0}]}, "structure": {"cell": {"a": 7.296, "b": 7.405, "c": 10.393}, "sites": [["Fr", "4e", 0, 0.25, 0.615], ["Mg", "4c", 0.25, 0.25, 0.25], ["Fe", "4a", 0, 0, 0], ["F", "4e", 0, 0.25, 0.3149], ["F", "4e", 0, 0.25, 0.9345], ["F", "16j", 0.1885, 0.0572, 0.1221]], "relaxed_in": "r²SCAN+U (U = 2.5 eV on Fe)", "starting_structure": "a guess, made by putting other elements into another crystal's structure, with its cell estimated from like compounds, by learned potentials and a fit to DFT's volumes"}, "ground_state": {"method": "r²SCAN+U", "program": "dft", "energy_above_hull_meV_per_atom": 0}, "notes_on_the_results": {"notes": ["By their coarse meshes of k-points, the list's energies can be several meV off.", "Spins are opposed in all of the Fe–Fe pairs at 3.70 Å. The spins form alternating (011) layers, 3.0 Å apart.", "This is the lowest state found from 11 collinear starts. The list's distances and energies, per Fe, are from rougher runs with fewer k-points, on the structure relaxed from parallel spins. With the two compared states relaxed and with the full k-points, this state lies 32 meV per Fe below parallel spins. The list leaves out further states, from −15.8 up."]}}